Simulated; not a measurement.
{"formula": "NaBH4", "space_group": "P4_2/nmc", "property": "the elastic constants, and the bulk, shear and Young's moduli", "method": {"name": "small strains, starting from the crystal as relaxed in PBE+D3", "program": "our DFT code", "run_in": "PBE+D3", "as_run": ["Our DFT code strained the relaxed crystal, in PBE+D3."], "by_quantity": ["elastic constant C₁₁, elastic constant C₁₂, elastic constant C₁₃, elastic constant C₃₃, elastic constant C₄₄, elastic constant C₆₆: PBE+D3; in the model cell's axes, which needn't be the real crystal's"], "in_general": "The cell is strained slightly along each independent direction, its atoms are relaxed, and the elastic constants are read from the stresses, in the ground state's own method and magnetic order. The moduli are Hill's means for a dense polycrystal at 0 K. They say how a perfect crystal gives at first, and nothing of when it yields or breaks. Our DFT code, VASP or ABINIT gives the forces and stresses, and our own scripts fit the constants to them. Outside our DFT code they also relax the atoms, and they correct VASP's stress for its cutoff.", "caveats": ["At room temperature it is cubic, with its BH₄ ions oriented at random. This is the ordered tetragonal form that it takes when cold."]}, "notes": ["Our DFT code strained the relaxed crystal, in PBE+D3."], "structure": {"origin_choice": 2, "cell": {"a": 4.237, "c": 5.765}, "sites": [["Na", "2a", 0.75, 0.25, 0.75], ["B", "2b", 0.75, 0.25, 0.25], ["H", "8g", 0.25, 0.5137, 0.6285]], "relaxed_in": "PBE+D3", "starting_structure": "a calculated one from the Materials Project"}, "values": {"bulk_modulus_in_GPa": 23, "shear_modulus_in_GPa": 13, "Young's_modulus_in_GPa": 33}, "notes_on_the_results": {"notes": ["Elastic constants in GPa (atoms relaxed under strains of about 1%, x along a and y in the plane of a and b): C₁₁ = 46.7, C₁₂ = 9.7, C₁₃ = 11.7, C₃₃ = 50.9, C₄₄ = 9.9, C₆₆ = 11.1.", "A polycrystal, by Hill's mean: bulk modulus 23.4 GPa, shear modulus 13.0 GPa, Young's modulus 33.0 GPa, Poisson's ratio 0.26."]}, "run_times": {"this_calculation": ["Our DFT code, PBE+D3 relaxation in a fixed cell for the elastic constants, 2 runs (12 atoms, 245 k-points, 5 steps): 6 s each on 16 vCPUs (Intel Xeon).", "Our DFT code, PBE+D3 relaxation in a fixed cell for the elastic constants, 3 runs (12 atoms, 245 k-points): from 4 s (1 step) to 7 s (3 steps) on 4 vCPUs (AMD EPYC), summing to 17 s.", "Together these used 4.3 vCPU-minutes."]}}